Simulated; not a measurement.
{"formula": "La3CSb", "space_group": "Pm-3m", "property": "orbital make-up of the electronic states", "method": {"name": "r²SCAN+rVV10, with Löwdin's projections of the states", "program": "our DFT code", "known_error": "In our tests on 61 crystals, our DFT code and VASP agreed within 0.05 eV on a centre and 1 point on a share nine times in ten, but another choice of orbitals often changes a share by 10 to 60% of itself, and typically moves a centre by 0.1 eV, or by 0.3 for an early metal's d and 0.7 for a metal's p."}, "notes": ["Our DFT code projects the states on free atoms' orbitals, made orthogonal by Löwdin's method, and our own script averages over energy, so counts and shares are approximate.", "A shell's centre is the mean energy of the middle 80% of its filled states, over all its element's atoms, and its marks are the means around their 10% and 90% points. Its count includes its share of the bonds, so a formally empty shell has one too.", "Energies are from the Fermi level, and states are counted down to −12 eV, or −17 for La 5d, C 2p, Sb 5s and Sb 5p. A shell may have gaps between its marks, so its centre is a mean and needn't be a level. Weight in a distant band can pull a mark far out, and the centre too.", "Densities of states are of both spins, and are converged to about 5%, except beside narrow peaks and in dips. Those at the Fermi level are averaged over about 0.1 eV, so beside a steep edge they take in its tail.", "The rest of the states lies in shells that aren't named, such as most elements' outer s, or in no orbital, as between the atoms. Most metals' empty p shells aren't projected on, so their neighbours' counts and shares take in part of that weight.", "The d shell of La is wide enough to take in part of the neighbours' states, so its weight in the filled states and at the Fermi level can be too high.", "The f shell of La is empty in the free atom, so its count is mixed in from other states, and its weight in the filled states and at the Fermi level depends much on the projection.", "These states are calculated without spin–orbit coupling, which would split Sb 5p."], "values": {"filled_shells": {"La 5d": {"electrons_per_atom": 2.1, "centre_eV": null, "lower_mark_eV": null, "upper_mark_eV": -0.3}, "La 4f": {"electrons_per_atom": 0.2, "centre_eV": -1.56, "lower_mark_eV": -4.8, "upper_mark_eV": -0.2}, "C 2p": {"electrons_per_atom": 3.0, "centre_eV": -2.03, "lower_mark_eV": -3.3, "upper_mark_eV": -0.8}, "Sb 5s": {"electrons_per_atom": 1.5, "centre_eV": -9.56, "lower_mark_eV": -9.7, "upper_mark_eV": -9.5}, "Sb 5p": {"electrons_per_atom": 3.7, "centre_eV": -2.87, "lower_mark_eV": -3.6, "upper_mark_eV": -2.3}}, "states_at_the_fermi_level_per_eV_per_atom": 0.71, "mean_states_per_eV_per_atom_in_ranges_from_the_fermi_level": {"−1.5 to 0 eV": 0.54, "−0.3 to 0 eV": 0.62, "0 to 0.3 eV": 0.76, "0 to 1.5 eV": 1.06}, "shares_at_the_fermi_level_percent": {"La 5d": 74, "La 4f": 11, "C 2p": 7, "Sb 5p": 3, "the rest": 5}, "states_at_the_fermi_level_per_eV_per_atom_of_its_element": {"La 5d": 0.87, "La 4f": 0.13, "C 2p": 0.23, "Sb 5s": 0.011, "Sb 5p": 0.096}}, "structure": {"cell": {"a": 5.165}, "sites": [["La", "3c", 0, 0.5, 0.5], ["C", "1b", 0.5, 0.5, 0.5], ["Sb", "1a", 0, 0, 0]], "relaxed_in": "r²SCAN+rVV10", "starting_structure": "a calculated one from the Alexandria database"}, "ground_state": {"method": "r²SCAN+rVV10", "program": "our DFT code", "energy_above_hull_meV_per_atom": 58, "magnetic_order": "none"}, "notes_on_the_results": {"notes": ["Part of La 5d lies far down, among the s bands, which pull its lower mark down to −7.1 eV, and can pull its centre too, which comes out at −2.19 eV, so neither is given as a value.", "Within 1.5 eV of the Fermi level the density of states, per eV and atom and averaged over about 0.1 eV, is highest (1.78) at +0.95 eV. Within 1.5 eV of the Fermi level it is lowest (0.35) at −0.75 eV.", "The remaining notes are on the crystal's structure and ground state.", "The crystal lies 58 meV per atom above another structure of this formula, one from Alexandria in space group P6_3/mmc."]}, "run_times": {"this_property": ["Our DFT code, r²SCAN+rVV10 single point with density of states (5 atoms, 7×7×7 k-mesh, 13×13×13 k-mesh for the density of states): 20 s on 4 vCPUs (Intel Xeon)."]}}